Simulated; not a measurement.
{"formula": "TlAgHfSe2S", "space_group": "P2_1/m", "property": "electric field gradients and quadrupole couplings", "method": {"name": "r²SCAN+rVV10", "program": "dft", "known_error": "In our tests on 74 crystals, 83 quadrupole couplings of various elements lay typically 10% from the measured ones, and within 25% four times in five, though small ones can be far off."}, "notes": ["The gradients are for atoms at rest. Vzz is the tensor's principal value of largest size. A coupling is the size of eQVzz/h, for the isotope's tabulated quadrupole moment Q (Stone, IAEA, INDC(NDS)-0833, 2021). A site's number counts its element's sites in the structure's order.", "Spin–orbit coupling is left out, which can move the gradients at and beside Tl and Hf. In our tests it moved some heavy elements' by next to nothing, and Bi's in Bi₂Se₃ by over half.", "We haven't compared a gradient at Tl with measurement, so the known error doesn't cover it.", "The remaining notes are on the crystal's structure and ground state.", "r²SCAN+rVV10 puts Cu's and Ag's filled d levels too high, so such a compound's gap is typically 0.6 to 1.1 eV too narrow, and can close."], "values": {"sites": {"Tl": {"Vzz_1e21_V_per_m2": -3.24, "asymmetry": 0.04}, "Ag": {"Vzz_1e21_V_per_m2": -1.79, "asymmetry": 0.61}, "Hf": {"Vzz_1e21_V_per_m2": -8.86, "asymmetry": 0.77, "isotope": "177Hf", "quadrupole_coupling_size_MHz": 722, "highest_NQR_line_MHz": 145}, "Se1": {"Vzz_1e21_V_per_m2": 11.5, "asymmetry": 0.37}, "Se2": {"Vzz_1e21_V_per_m2": 14.9, "asymmetry": 0.16}, "S": {"Vzz_1e21_V_per_m2": -1.44, "asymmetry": 0.71, "Vzz_axis": "towards a neighbouring Hf", "isotope": "33S", "quadrupole_coupling_size_MHz": 2.41, "highest_NQR_line_MHz": 1.3}}}, "structure": {"cell": {"a": 8.098, "b": 3.847, "c": 9.807, "beta": 109.28}, "sites": [["Tl", "2e", 0.2408, 0.25, 0.21], ["Ag", "2e", 0.4361, 0.25, 0.8914], ["Hf", "2e", 0.8185, 0.25, 0.3497], ["Se", "2e", 0.3999, 0.25, 0.6196], ["Se", "2e", 0.7804, 0.25, 0.071], ["S", "2e", 0.9597, 0.25, 0.6275]], "relaxed_in": "r²SCAN+rVV10", "starting_structure": "a calculated one from the Open Quantum Materials Database"}, "ground_state": {"method": "r²SCAN+rVV10", "program": "dft", "energy_above_hull_meV_per_atom": 0, "magnetic_order": "none"}, "notes_on_the_results": {"notes": ["By Löwdin's projections, S's p orbital along the axis of Vzz holds 1.57 electrons, and the two across it 1.55 each on average. These counts move charge from anions to cations, so they compare only between sites with like neighbours, and to about 0.03 electron. In our tests an imbalance of under 0.2 electron followed the gradient poorly."]}, "run_times": {"this_property": ["r²SCAN+rVV10 single point with electric field gradients (12 atoms, 140 k-points): 20 s on 16 vCPUs (Intel Xeon).", "r²SCAN+rVV10 single point (12 atoms, 140 k-points): 22 s on 16 vCPUs (Intel Xeon).", "Together these used 11 vCPU-minutes."]}}